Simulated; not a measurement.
{"formula": "BaPrCuTe3", "space_group": "Cmcm", "property": "orbital make-up of the electronic states", "method": {"name": "r²SCAN+rVV10, with Löwdin's projections of the states", "program": "our DFT code", "known_error": "In our tests on 61 crystals, our DFT code and VASP agreed within 0.05 eV on a centre and 1 point on a share nine times in ten, but another choice of orbitals often changes a share by 10 to 60% of itself, and typically moves a centre by 0.1 eV, or by 0.3 for an early metal's d and 0.7 for a metal's p."}, "notes": ["Our DFT code projects the states on free atoms' orbitals, made orthogonal by Löwdin's method, and our own script averages over energy, so counts and shares are approximate.", "A shell's centre is the mean energy of the middle 80% of its filled states, over all its element's atoms, and its marks are the means around their 10% and 90% points. Its count includes its share of the bonds, so a formally empty shell has one too.", "Energies are from the valence-band top, and states are counted down to −12 eV, or −17 for Ba 5p, Pr 5d, Te 5s and Te 5p. A shell may have gaps between its marks, so its centre is a mean and needn't be a level. Weight in a distant band can pull a mark far out, and the centre too.", "The shares of the highest filled and the lowest empty state are means over any states that are degenerate with them. Those within 0.3 eV can differ, since a flatter band nearby can outweigh that state.", "The rest of the states lies in shells that aren't named, such as most elements' outer s, or in no orbital, as between the atoms. Most metals' empty p shells aren't projected on, so their neighbours' counts and shares take in part of that weight.", "The empty d shell of Ba is projected on for the shares, and not for the counts.", "The d shells of Ba and Pr are wide enough to take in part of the neighbours' states, so their weight in the filled states can be too high.", "These states are calculated without spin–orbit coupling, which would split Ba 5p and Te 5p.", "The remaining notes are on the crystal's structure and ground state.", "Pr is calculated as trivalent, with its 4f electrons held in the core, so their moment and levels are left out. Its PAW file is pslibrary's, regenerated with an added f projector that was set by agreement with VASP.", "r²SCAN+rVV10 puts Cu's and Ag's filled d levels too high, so such a compound's gap is typically 0.6 to 1.1 eV too narrow, and can close.", "With spin–orbit coupling a gap in r²SCAN+rVV10 is usually too narrow, so it needn't be nearer the real one than the gap without.", "The ground state's values with spin–orbit coupling are our DFT code's without it, plus the changes that VASP finds in r²SCAN, since our DFT code can't add it with our PAW files that hold 4f electrons in the core."], "caution": "The crystal's structure or ground state is in some doubt; see the notes after the results.", "structure": {"cell": {"a": 4.486, "b": 14.842, "c": 11.722}, "sites": [["Ba", "4c", 0, 0.2522, 0.25], ["Pr", "4a", 0, 0, 0], ["Cu", "4c", 0, 0.5332, 0.25], ["Te", "4c", 0, 0.9294, 0.25], ["Te", "8f", 0, 0.3589, 0.5695]], "relaxed_in": "r²SCAN+rVV10", "starting_structure": "a calculated one from the Materials Project"}, "values": {"filled_shells": {"Ba 5p": {"electrons_per_atom": 6.0, "centre_eV": -13.57, "lower_mark_eV": -13.7, "upper_mark_eV": -13.0}, "Pr 5d": {"electrons_per_atom": 2.0, "centre_eV": null, "lower_mark_eV": null, "upper_mark_eV": -1.1}, "Cu 3d": {"electrons_per_atom": 9.8, "centre_eV": -2.02, "lower_mark_eV": -3.0, "upper_mark_eV": -0.9}, "Te 5s": {"electrons_per_atom": 1.8, "centre_eV": -10.75, "lower_mark_eV": -11.3, "upper_mark_eV": -9.6}, "Te 5p": {"electrons_per_atom": 4.9, "centre_eV": -2.37, "lower_mark_eV": -3.8, "upper_mark_eV": -0.8}}, "shares_within_0.3_eV_of_the_valence_band_top_percent": {"Te 5p": 69, "Cu 3d": 23, "Pr 5d": 3, "Ba 5d": 2, "the rest": 2}, "shares_within_0.3_eV_of_the_conduction_band_bottom_percent": {"Pr 5d": 56, "Ba 5d": 27, "Te 5p": 8, "Cu 3d": 3, "the rest": 6}, "shares_of_the_highest_filled_state_percent": {"Te 5p": 76, "Cu 3d": 22, "the rest": 2}, "shares_of_the_lowest_empty_state_percent": {"Pr 5d": 55, "Ba 5d": 29, "Te 5p": 5, "Cu 3d": 5, "the rest": 5}}, "ground_state": {"method": "r²SCAN+rVV10", "program": "our DFT code", "energy_above_hull_meV_per_atom": 0, "magnetic_order_without_4f_moments": "none"}, "notes_on_the_results": {"notes": ["Part of Pr 5d lies far down, among the s bands, which pull its lower mark down to −8.8 eV, and can pull its centre too, which comes out at −2.90 eV, so neither is given as a value.", "The highest energy at which Ba 5p holds most of the states is −13.36 eV, and the next band begins 1.70 eV above that.", "The remaining notes are on the crystal's structure and ground state.", "The ground state's band edges weren't searched for again with spin–orbit coupling, so its gap with that may be too wide."]}, "run_times": {"this_property": ["Our DFT code, r²SCAN+rVV10 single point with density of states, 2 runs (12 atoms, 147 k-points, 845-point k-mesh for the density of states): 1.7 to 2.0 min each on 16 vCPUs (Intel Xeon).", "Of these, the runs added for the analysis of the shells (methods run: r²SCAN+rVV10) used 27 vCPU-minutes.", "Of these, the runs added for the analysis of the band edges (methods run: r²SCAN+rVV10) used 32 vCPU-minutes.", "A calculation may also rest on runs that weren't added for it."]}}